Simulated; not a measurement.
{"formula": "Mg2Ga2SeS4", "space_group": "P-3m1", "property": "point defect", "of": {"defect": "S on Se's site"}, "method": {"name": "r²SCAN+rVV10 supercell at one k-point, searched from several starting structures in PBEsol, corrected for its size, and set against HSE06's band edges", "program": "VASP 6.6.1, with our DFT code for the band edges and the permittivity, and pydefect 0.10.1 for the correction", "known_error": "This sort of defect wasn't checked systematically, but donors' levels deeper than 0.1 eV were 0.4 eV from measured ones on average, and anion vacancies' 0.6 eV; formation energies were 0.5 eV off for Schottky and Frenkel pairs, nearly all in halides, and a like calculation of neutral oxygen vacancies was 0.8 eV off."}, "notes": ["Charges from +2 to −2 were calculated, in a supercell of 63 atoms whose images lie 9.9 Å apart. There, at one mean-value k-point, away from Γ, VASP relaxed 16 defect structures with PBEsol, and then, with r²SCAN+rVV10, the best at each charge that the defect held. A relaxation stops, often at its first step in the second functional, once it is predicted to gain under 4 meV more in the first or 8 meV in the second, and that gain is counted. One that runs out of steps may have up to 50 meV left. The size correction (after Kumagai and Oba) uses a static permittivity of 7.3 to 10.8 by axis."], "caution": "Some of these results are doubtful; see the notes after them.", "structure": {"cell": {"a": 3.734, "c": 15.343}, "sites": [["Mg", "2d", "1/3", "2/3", 0.1056], ["Ga", "2d", "1/3", "2/3", 0.6661], ["Se", "1a", 0, 0, 0], ["S", "2d", "1/3", "2/3", 0.3971], ["S", "2d", "1/3", "2/3", 0.8084]], "relaxed_in": "r²SCAN+rVV10", "starting_structure": "a calculated one, made by putting other elements into a structure from the Materials Project or the Crystallography Open Database and relaxing it with the learned potential PET-OMat"}, "values": {"host_band_gap_eV": 1.34, "stable_charges": [0], "transition_levels": [], "formation_energy_with_fermi_level_at_valence_band_top_eV": {"+1": 0.05, "0": -0.27}, "formation_energy_with_fermi_level_in_mid_gap_eV": -0.27, "growth_for_these_energies": {"favours_the_defect": "most", "chemical_potentials_from_elements_at_0_K_eV": {"S": -0.18, "Se": 0.0}, "in_equilibrium_with": ["the phases into which the crystal would decompose, in its place", "solid MgS from the Materials Project", "solid MgGa₂S₄ from the Materials Project", "solid Mg₃Ga₄Se₄S₅ from our own calculations"]}}, "ground_state": {"method": "r²SCAN+rVV10", "program": "our DFT code", "energy_above_hull_meV_per_atom": 42, "magnetic_order": "none"}, "notes_on_the_results": {"notes": ["Its formation energy is below zero at every Fermi level, so either the crystal takes up this defect in bulk, or a competing phase that would limit it isn't listed.", "Aligned by the mean electrostatic potential, HSE06's valence-band top lies 0.27 eV below r²SCAN+rVV10's, and its conduction-band bottom 0.19 eV above r²SCAN+rVV10's, whose gap is 0.88 eV with the supercell's settings. Unless it is said below, a deep level stays put while those edges move, so its depth changes by that edge's shift.", "The defect is neutral at every Fermi level, with no level in the gap. No positive state was found to be stable in the gap (though the crossing (+1/0) lies only 0.32 eV inside the valence band).", "At a charge of 0, it has 6 Mg at 2.62 Å, where Se had 6 Mg at 2.70 Å.", "These energies put the crystal 42 meV per atom above its competing phases of other formulas, so it is taken as level with them, which narrows the chemical potentials' range or fixes them.", "With the Fermi level at the valence-band top, the formation energy is 0.78 eV at a charge of +2. By these runs that charge is never stable, and in a larger cell the defect may not keep it.", "At a charge of +1, where it isn't stable, the last carriers may be the band's own, which only so small a cell holds near the defect. An electron that might trap itself beside it wasn't sought. Only the nearest neighbours are listed, so longer bonds may be left out.", "The remaining notes are on the crystal's structure and ground state.", "At its size, the gap in r²SCAN+rVV10 is typically 20 to 40% too narrow, by our tests, and can be under half the real one."]}, "run_times": {"this_property": ["Our DFT code, r²SCAN single point (9 atoms, 72 k-points): 4 s on 4 vCPUs (Intel Xeon 6975P-C).", "Our DFT code, r²SCAN single point (9 atoms, 300 k-points): 3 s on 16 vCPUs (AMD EPYC).", "Our DFT code, r²SCAN single point with band energies, 3 runs (9 atoms, 144 k-points): from 10 s (bands at 4 k-points) to 38 s (bands at 95 k-points) on 4 vCPUs, summing to 61 s.", "Our DFT code, HSE06 single point (9 atoms, 98 k-points): 23 s on 16 vCPUs (Intel Xeon).", "Our DFT code, r²SCAN DFPT Γ-point phonons, permittivity and Born charges with their ground state (9 atoms, 144 k-points, 432-point k-mesh for the density and further k-points of its own for the field's response): 3.1 min on 4 vCPUs (Intel Xeon 6975P-C).", "pydefect, finite-size charge corrections, 16 runs: 2 to 3 s each on 4 vCPUs, summing to 33 s.", "Its runs, timed or not, include those on the perfect crystal, and any on an element, but not those behind its hull of competing phases."]}}